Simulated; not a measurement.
{"material": "amorphous SiO₂/largely crystalline HfO₂ with an oxide layer of 50% Ge and 50% Sr, at 3.6×10¹⁴ cations/cm²", "family": "thinner and thicker dipole layers between amorphous silica and largely crystalline hafnia", "design": {"dopant": "Sr", "codopant": "Ge", "share": 50, "cations": 4}, "added_cations_1e14_per_cm2": {"Ge": 1.81, "Sr": 1.81}, "method": "Learned potentials made this structure. NEP89 quenched the two films, and PET-MAD relaxed them, and then, with every mass set to 25 u, melted the middle of the stack at 5000 K, held it at 3200 K for 4.5 ps, cooled it to 1400 K in 9 ps and then to 100 K, and relaxed it. r²SCAN at 500 eV (PAW, Γ point, dipole correction) then relaxed it for up to 12 steps, towards 0.12 eV/Å. Atoms tagged 0 stayed where the potentials put them, and those tagged 2 moved as one body. The undoped stacks' and crystalline oxides' values were calculated beforehand in the DFT code, with the same PAW files. A threshold shift is the vacuum step of a blank, which is the same stack with a layer of HfO₂, less this stack's. The blank's layer has as many cations as this one. What HSE06 adds to the blank is taken from a blank with eight. No cell was tested for whether bonds still join the silica to the hafnia.", "check_against_measurements": "At this dose the method failed its check. With La, Al and Y, mean shifts from the blank were 0.165 V off, where predicting no shift gives 0.166, though the three came out in the measured order. From the stack with no layer, which wasn't the check's zero, they were 0.05 V off. The measured values were interpolated or scaled from other doses, and the other elements and quantities are unchecked at this one. No measured shift was compared for Ge. Measured with Sr alone, in other stacks: the most negative of five caps of unknown dose (Kirsch et al., Applied Physics Letters, 2008), whose shifts were 0.25 to 0.6 V in size (Sivasubramani et al., VLSI Symposium 2007).", "limits": "There is no silicon channel, gate metal or fixed charge, and the layer was put at the interface by hand. The potentials have no explicit long-range electrostatics. PET-MAD's energies favour large dipoles more than r²SCAN's do, so it probably exaggerates differences between layers. The slab's free faces can set its gap. The melt's height is fixed by an assumed volume for each oxide, which the added thickness mostly repeats.", "note": "This is one small glass. Its step scatters from glass to glass by 0.6 to 1.2 V, depending on the layer, so only the mean of many is a prediction. A state's shares are as the DFT code divides it among the atoms, and another division would give other shares.", "zero_of_the_shifts": "The blank only adds HfO₂ to HfO₂, which should shift nothing, yet its vacuum step lies 0.21 ± 0.05 V from that of the stack with no layer, for an unknown cause. So the zero of these shifts is unsure by about that much, and those from the blank were mostly more negative than the measured ones.", "threshold_shift_of_all_cells_V": {"mean": -0.44, "standard_error": 0.072, "cells": 128, "mean_from_the_stack_with_no_layer": -0.226}, "r2SCAN": {"vacuum_step_hafnia_less_silica_eV": -0.95, "slab_gap_eV": 4.276, "highest_filled_state_shares": {"O": 0.95, "Si": 0.0, "Hf": 0.05, "Ge": 0.0, "Sr": 0.0}, "lowest_empty_state_shares": {"O": 0.55, "Si": 0.05, "Hf": 0.29, "Ge": 0.1, "Sr": 0.02}, "threshold_shift_V": -0.322, "largest_force_left_eV_per_angstrom": 0.066, "dopants": {"Ge": {"effective_coordination_number": 3.9, "oxygen_bond_angstrom": 1.766, "share_of_its_oxygens_on_Si": 0.62, "share_of_its_oxygens_on_Hf": 0.38}, "Sr": {"effective_coordination_number": 6.29, "oxygen_bond_angstrom": 2.587, "share_of_its_oxygens_on_Si": 0.33, "share_of_its_oxygens_on_Hf": 0.83}}, "Si_O_Si_bridges": 42, "oxygens_on_one_Si": 12, "O_O_bonds": 0}, "structure_from_the_learned_potentials": {"cell_angstrom": [10.5, 10.5, 28.0], "elements": "O Si O O O Si Si Si Si O O Si O O O O Si O O O O O O Si O Si O O O O O Si O O O O Si O O Si O O Si O Si Si O O O Si Si Si Si O Si Si O Si O O O Si Si O O O O O O O O O O Hf O O O Hf Hf Hf O O O Hf O O O O Hf Hf Hf Hf O Hf Hf O O O O O Hf Hf O O O Hf Hf Hf O O O O O O O Hf O O O O O O O Hf O O Hf Hf Hf O O Hf O O O O Hf O O O O O O Hf O Ge O Ge O Sr Sr O O O", "tags": "1001110111111100000110001101011101111010101110000101000111010000011100012222111221212111111121221122212122212222111211122112121221112211221122121111111111", "positions_angstrom": [[2.897, 7.136, 10.881], [4.524, 10.298, 5.992], [1.972, 4.996, 6.537], [3.331, 0.041, 9.938], [2.049, 3.819, 11.296], [3.733, 1.271, 10.854], [3.104, 3.962, 7.108], [0.294, 7.185, 15.262], [5.857, 8.713, 11.346], [0.157, 7.222, 11.019], [9.013, 1.498, 14.848], [10.254, 1.103, 13.845], [2.542, 1.343, 11.912], [7.206, 2.654, 10.245], [4.598, 0.019, 7.629], [3.506, 0.895, 5.328], [0.924, 6.164, 7.003], [7.426, 4.479, 6.385], [9.435, 8.549, 8.701], [4.006, 4.426, 16.797], [3.732, 0.107, 14.426], [1.912, 10.171, 6.933], [0.801, 6.593, 8.572], [9.848, 1.529, 6.336], [9.338, 4.194, 15.672], [7.558, 4.657, 12.399], [3.828, 8.836, 5.767], [7.577, 1.096, 12.29], [4.62, 3.964, 6.441], [2.682, 2.873, 13.95], [4.296, 4.967, 11.032], [0.164, 7.801, 9.459], [3.237, 8.404, 8.286], [5.186, 1.306, 11.589], [7.529, 5.638, 13.737], [0.346, 2.313, 12.897], [1.605, 8.075, 11.264], [7.57, 10.186, 7.585], [6.459, 3.449, 12.633], [2.565, 8.672, 6.812], [9.7, 10.435, 12.749], [9.697, 3.078, 6.742], [6.553, 2.149, 11.635], [5.614, 7.108, 11.303], [4.154, 6.465, 11.655], [2.15, 1.126, 6.211], [9.974, 0.565, 7.649], [9.91, 5.659, 6.619], [6.497, 2.114, 6.972], [3.291, 4.056, 10.155], [7.138, 0.727, 6.401], [8.48, 10.388, 11.633], [8.919, 4.444, 7.09], [8.658, 4.427, 8.709], [4.135, 9.626, 8.914], [7.341, 4.153, 9.603], [5.442, 9.2, 9.826], [1.873, 2.696, 12.503], [6.092, 4.233, 8.587], [1.922, 8.78, 12.638], [2.488, 2.455, 7.107], [8.942, 10.105, 8.467], [6.124, 3.7, 7.043], [1.508, 7.546, 6.329], [8.492, 1.073, 5.556], [7.392, 5.16, 10.875], [8.823, 0.123, 10.054], [1.242, 8.962, 9.906], [3.309, 4.565, 8.573], [6.03, 0.002, 5.456], [0.724, 1.404, 5.479], [3.843, 2.567, 9.909], [3.538, 2.8, 20.854], [5.288, 3.917, 21.135], [0.042, 5.327, 20.653], [5.282, 5.288, 22.604], [1.757, 4.225, 18.944], [6.922, 0.25, 18.482], [5.229, 8.112, 17.359], [7.041, 1.334, 22.245], [7.039, 0.077, 20.663], [8.877, 6.698, 18.571], [1.787, 0.038, 22.617], [7.112, 5.475, 18.474], [7.036, 8.051, 20.846], [7.019, 9.451, 16.917], [0.472, 6.467, 16.754], [1.763, 6.744, 18.91], [1.882, 8.121, 17.459], [3.265, 0.46, 18.497], [0.137, 5.416, 18.585], [5.155, 2.912, 17.323], [3.527, 5.328, 20.653], [8.364, 2.586, 16.47], [8.792, 3.916, 21.138], [8.785, 5.29, 22.605], [3.536, 6.941, 17.065], [5.46, 9.36, 18.995], [8.794, 0.038, 22.615], [5.289, 0.038, 22.618], [5.286, 9.168, 21.145], [3.529, 5.47, 18.505], [3.536, 0.076, 20.661], [3.904, 6.624, 13.25], [0.041, 2.801, 20.856], [3.532, 6.579, 22.239], [1.789, 3.918, 21.142], [10.491, 0.2, 18.585], [0.04, 0.078, 20.657], [0.035, 8.052, 20.849], [5.292, 2.481, 22.664], [1.781, 7.731, 22.668], [6.608, 1.557, 16.514], [6.946, 6.872, 16.909], [3.483, 9.466, 17.211], [3.54, 1.331, 22.245], [5.323, 6.576, 18.776], [8.621, 9.491, 18.998], [8.887, 4.197, 18.899], [1.791, 2.48, 22.672], [5.287, 7.728, 22.667], [9.336, 7.889, 15.349], [6.881, 4.049, 16.918], [7.034, 6.581, 22.234], [5.28, 4.065, 19.023], [7.031, 5.327, 20.649], [3.452, 8.628, 13.97], [8.787, 9.169, 21.141], [0.041, 1.33, 22.245], [8.86, 1.381, 17.989], [1.033, 0.75, 14.849], [8.636, 8.175, 17.233], [7.043, 2.802, 20.851], [8.782, 7.731, 22.665], [1.695, 8.041, 15.231], [5.132, 1.389, 18.686], [1.785, 9.169, 21.142], [3.534, 8.052, 20.854], [0.165, 6.077, 14.064], [1.789, 9.464, 19.082], [1.785, 5.289, 22.615], [8.79, 2.481, 22.671], [5.033, 8.231, 15.264], [0.035, 6.583, 22.238], [3.516, 1.721, 16.556], [2.712, 1.392, 14.999], [9.088, 4.142, 12.654], [9.281, 5.03, 14.171], [1.522, 1.375, 18.317], [6.332, 10.291, 14.578], [5.3, 5.746, 15.075], [4.946, 9.223, 12.58], [7.439, 9.108, 11.702], [0.027, 9.19, 17.275]]}, "structure_after_r2SCAN": {"cell_angstrom": [10.5, 10.5, 28.0], "elements": "O Si O O O Si Si Si Si O O Si O O O O Si O O O O O O Si O Si O O O O O Si O O O O Si O O Si O O Si O Si Si O O O Si Si Si Si O Si Si O Si O O O Si Si O O O O O O O O O O Hf O O O Hf Hf Hf O O O Hf O O O O Hf Hf Hf Hf O Hf Hf O O O O O Hf Hf O O O Hf Hf Hf O O O O O O O Hf O O O O O O O Hf O O Hf Hf Hf O O Hf O O O O Hf O O O O O O Hf O Ge O Ge O Sr Sr O O O", "tags": "1001110111111100000110001101011101111010101110000101000111010000011100012222111221212111111121221122212122212222111211122112121221112211221122121111111111", "positions_angstrom": [[2.924, 7.246, 10.734], [4.524, 10.298, 5.992], [1.972, 4.996, 6.537], [3.373, 0.03, 9.968], [1.936, 3.854, 11.135], [3.712, 1.299, 10.854], [3.104, 3.962, 7.108], [0.19, 7.372, 14.903], [5.865, 8.705, 11.261], [0.213, 7.324, 10.989], [9.02, 1.684, 14.778], [10.19, 1.189, 13.761], [2.447, 1.396, 11.812], [7.193, 2.667, 10.238], [4.598, 0.019, 7.629], [3.506, 0.895, 5.328], [0.924, 6.164, 7.003], [7.426, 4.479, 6.385], [9.435, 8.549, 8.701], [3.92, 4.504, 16.427], [3.721, 0.266, 14.168], [1.912, 10.171, 6.933], [0.801, 6.593, 8.572], [9.848, 1.529, 6.336], [9.414, 4.374, 15.561], [7.557, 4.693, 12.332], [3.828, 8.836, 5.767], [7.527, 1.093, 12.241], [4.62, 3.964, 6.441], [2.564, 2.996, 13.772], [4.219, 4.988, 11.039], [0.175, 7.825, 9.42], [3.237, 8.404, 8.286], [5.131, 1.395, 11.644], [7.551, 5.72, 13.618], [0.244, 2.341, 12.731], [1.651, 8.203, 11.127], [7.57, 10.186, 7.585], [6.463, 3.489, 12.618], [2.565, 8.672, 6.812], [9.642, 10.462, 12.736], [9.697, 3.078, 6.742], [6.524, 2.186, 11.623], [5.6, 7.102, 11.273], [4.101, 6.522, 11.567], [2.15, 1.126, 6.211], [9.974, 0.565, 7.649], [9.91, 5.659, 6.619], [6.497, 2.114, 6.972], [3.257, 4.063, 10.128], [7.138, 0.727, 6.401], [8.457, 10.392, 11.601], [8.919, 4.444, 7.09], [8.658, 4.427, 8.709], [4.135, 9.626, 8.914], [7.339, 4.157, 9.586], [5.483, 9.17, 9.735], [1.753, 2.754, 12.346], [6.092, 4.233, 8.587], [1.965, 9.013, 12.426], [2.488, 2.455, 7.107], [8.942, 10.105, 8.467], [6.124, 3.7, 7.043], [1.508, 7.546, 6.329], [8.492, 1.073, 5.556], [7.349, 5.197, 10.82], [8.815, 0.147, 10.032], [1.241, 9.026, 9.75], [3.309, 4.565, 8.573], [6.03, 0.002, 5.456], [0.724, 1.404, 5.479], [3.843, 2.582, 9.896], [3.421, 2.856, 20.453], [5.171, 3.973, 20.734], [-0.075, 5.383, 20.252], [5.165, 5.344, 22.203], [1.641, 4.29, 18.529], [6.847, 0.364, 18.121], [5.128, 8.211, 17.027], [6.924, 1.39, 21.843], [6.922, 0.133, 20.262], [8.781, 6.732, 18.216], [1.67, 0.094, 22.215], [6.987, 5.588, 18.095], [6.919, 8.107, 20.444], [6.946, 9.547, 16.58], [0.34, 6.65, 16.397], [1.637, 6.799, 18.523], [1.776, 8.214, 17.103], [3.201, 0.528, 18.133], [0.038, 5.482, 18.151], [5.077, 2.994, 16.992], [3.41, 5.384, 20.252], [8.346, 2.832, 16.405], [8.675, 3.972, 20.737], [8.668, 5.347, 22.204], [3.427, 7.035, 16.691], [5.311, 9.472, 18.616], [8.677, 0.094, 22.214], [5.172, 0.095, 22.217], [5.169, 9.225, 20.744], [3.401, 5.54, 18.103], [3.418, 0.132, 20.26], [3.767, 6.739, 13.129], [-0.076, 2.857, 20.454], [3.415, 6.635, 21.838], [1.672, 3.974, 20.74], [10.412, 0.284, 18.208], [-0.077, 0.134, 20.256], [-0.082, 8.108, 20.447], [5.175, 2.537, 22.263], [1.664, 7.787, 22.267], [6.612, 1.696, 16.316], [6.858, 6.983, 16.578], [3.377, 9.558, 16.797], [3.423, 1.388, 21.843], [5.203, 6.657, 18.402], [8.529, 9.517, 18.622], [8.757, 4.172, 18.364], [1.674, 2.537, 22.271], [5.17, 7.784, 22.265], [9.214, 8.028, 14.962], [6.758, 4.21, 16.52], [6.917, 6.637, 21.833], [5.179, 4.156, 18.646], [6.914, 5.383, 20.248], [3.404, 8.769, 13.818], [8.67, 9.225, 20.74], [-0.076, 1.386, 21.844], [8.756, 1.45, 17.809], [1.002, 0.816, 14.703], [8.551, 8.253, 16.891], [6.926, 2.858, 20.45], [8.665, 7.787, 22.264], [1.591, 8.214, 14.91], [5.046, 1.484, 18.367], [1.668, 9.225, 20.741], [3.417, 8.108, 20.453], [0.148, 6.202, 13.767], [1.698, 9.532, 18.696], [1.668, 5.345, 22.214], [8.673, 2.538, 22.27], [5.045, 8.339, 14.973], [-0.082, 6.639, 21.837], [3.46, 1.811, 16.296], [2.649, 1.495, 14.762], [9.083, 4.178, 12.554], [9.306, 5.136, 14.022], [1.448, 1.447, 17.964], [6.298, 10.419, 14.335], [5.282, 5.835, 14.806], [4.915, 9.291, 12.411], [7.436, 9.101, 11.642], [-0.075, 9.289, 16.894]]}, "run_times": ["melt and quench of 2 cells with the learned potential PET-MAD, 64 runs (154 atoms): 1,842 to 5,367 s each on 4 vCPUs (AMD EPYC, Intel Xeon).", "r²SCAN relaxation, 128 runs (154 atoms): 109 to 813 s each on 16 vCPUs (AMD EPYC, Intel Xeon).", "HSE06 single point, 4 runs (154 atoms): 447 to 645 s each on 16 vCPUs (AMD EPYC)."]}